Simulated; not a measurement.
{"formula": "SnP4O12", "space_group": "C2/c", "property": "Mössbauer parameters", "of": {"nucleus": "119Sn"}, "method": {"name": "r²SCAN", "program": "dft", "known_error": "In our tests its isomer shifts missed 27 measured ones by 0.12 mm/s on average, and its splittings were typically a quarter off, and too large for tin(II)."}, "notes": ["The parameters are for atoms at rest. Velocities are for the γ ray of 23.87 keV. The splitting has the sign of eQVzz, for the excited level's tabulated quadrupole moment Q of −132 mb (Stone, IAEA, INDC(NDS)-0833, 2021).", "The isomer shift is against CaSnO₃ or SnO₂, from the density at the nucleus by a straight line that is fitted to the measured shifts of 27 sites. How well it ranks similar crystals hasn't been tested.", "Spin–orbit coupling is left out, which can move the gradients at and beside Sn. In our tests it moved some heavy elements' by next to nothing, and Bi's in Bi₂Se₃ by over half.", "The remaining notes are on the crystal's structure and ground state.", "The gap in r²SCAN is typically 20 to 30% too narrow, by our tests."], "caution": "The crystal's structure or ground state is in some doubt; see the notes after the results.", "values": {"sites": {"Sn": {"isomer_shift_mm_per_s": -0.35, "quadrupole_splitting_mm_per_s": 0.51, "Vzz_1e21_V_per_m2": -5.79, "asymmetry": 0.58, "Vzz_axis": "at 19° to its shortest bond (to O)"}}}, "structure": {"cell": {"a": 15.477, "b": 7.08, "c": 8.926, "beta": 124.36}, "sites": [["Sn", "4e", 0, 0.2187, 0.25], ["P", "8f", 0.1357, 0.4769, 0.127], ["P", "8f", 0.14, 0.1284, 0.6834], ["O", "8f", 0.0584, 0.0368, 0.6942], ["O", "8f", 0.0632, 0.4821, 0.4298], ["O", "8f", 0.116, 0.3082, 0.2058], ["O", "8f", 0.1284, 0.1289, 0.5038], ["O", "8f", 0.1507, 0.3434, 0.7469], ["O", "8f", 0.2489, 0.4528, 0.165]], "relaxed_in": "r²SCAN", "starting_structure": "a calculated one from the Alexandria database"}, "ground_state": {"method": "r²SCAN", "program": "dft", "energy_above_hull_meV_per_atom": 32, "magnetic_order": "none"}, "notes_on_the_results": {"notes": ["By Löwdin's projections, Sn's valence shell holds 0.76 s and 1.38 p electrons, of which the p orbital along the axis of Vzz holds 0.46 electrons, and the two across it 0.46 each on average. These counts move charge from anions to cations, so they compare only between sites with like neighbours, and to about 0.03 electron. In our tests an imbalance of under 0.2 electron followed the gradient poorly. In a few test crystals an s electron was worth about +3.6 mm/s of shift, and a p electron −0.4.", "The remaining notes are on the crystal's structure and ground state.", "Another structure of this formula, one from the Materials Project in space group Pbcn, lies 13 meV per atom below the crystal."]}, "run_times": {"this_property": ["r²SCAN single point with electric field gradients (34 atoms, 120 k-points): 16 s on 16 vCPUs (Intel Xeon).", "r²SCAN single point (34 atoms, 120 k-points): 14 s on 16 vCPUs (AMD EPYC).", "Together these used 8.0 vCPU-minutes."]}}